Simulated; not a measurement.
{"formula": "La4ZnSi3", "space_group": "Pmm2", "property": "orbital make-up of the electronic states", "method": {"name": "r²SCAN, with Löwdin's projections of the states", "program": "our DFT code", "known_error": "In our tests on 61 crystals, our DFT code and VASP agreed within 0.05 eV on a centre and 1 point on a share nine times in ten, but another choice of orbitals often changes a share by 10 to 60% of itself, and typically moves a centre by 0.1 eV, or by 0.3 for an early metal's d and 0.7 for a metal's p."}, "notes": ["Our DFT code projects the states on free atoms' orbitals, made orthogonal by Löwdin's method, and our own script averages over energy, so counts and shares are approximate.", "A shell's centre is the mean energy of the middle 80% of its filled states, over all its element's atoms, and its marks are the means around their 10% and 90% points. Its count includes its share of the bonds, so a formally empty shell has one too.", "In our tests against measurement (in arXiv:1505.05245 and arXiv:2007.11150), r²SCAN put the d states of Zn and Cd 1.6 to 3.2 eV too high.", "Energies are from the Fermi level, and states are counted down to −12 eV, or −17 for La 5d, Zn 3d and Si 3p. A shell may have gaps between its marks, so its centre is a mean and needn't be a level. Weight in a distant band can pull a mark far out, and the centre too.", "Densities of states are of both spins, and are converged to about 5%, except beside narrow peaks and in dips. Those at the Fermi level are averaged over about 0.1 eV, so beside a steep edge they take in its tail.", "The rest of the states lies in shells that aren't named, such as most elements' outer s, or in no orbital, as between the atoms. Most metals' empty p shells aren't projected on, so their neighbours' counts and shares take in part of that weight.", "The d shell of La is wide enough to take in part of the neighbours' states, so its weight in the filled states and at the Fermi level can be too high.", "The f shell of La is empty in the free atom, so its count is mixed in from other states, and its weight in the filled states and at the Fermi level depends much on the projection.", "The remaining notes are on the crystal's structure and ground state.", "r²SCAN can give a metal moments that are too large, or that the real one lacks, and can choose the wrong order."], "caution": "The crystal's structure or ground state is in some doubt; see the notes after the results.", "values": {"filled_shells": {"La 5d": {"electrons_per_atom": 2.3, "centre_eV": -1.7, "lower_mark_eV": -5.9, "upper_mark_eV": -0.3}, "La 4f": {"electrons_per_atom": 0.1, "centre_eV": -1.41, "lower_mark_eV": -4.6, "upper_mark_eV": -0.2}, "Zn 3d": {"electrons_per_atom": 9.9, "centre_eV": -7.17, "lower_mark_eV": -7.5, "upper_mark_eV": -6.9}, "Si 3p": {"electrons_per_atom": 2.9, "centre_eV": -2.37, "lower_mark_eV": -5.4, "upper_mark_eV": -0.9}}, "states_at_the_fermi_level_per_eV_per_atom": 0.5, "mean_states_per_eV_per_atom_in_ranges_from_the_fermi_level": {"−1.5 to 0 eV": 0.7, "−0.3 to 0 eV": 0.59, "0 to 0.3 eV": 0.62, "0 to 1.5 eV": 0.76}, "shares_at_the_fermi_level_percent": {"La 5d": 68, "Si 3p": 12, "La 4f": 7, "the rest": 12}, "states_at_the_fermi_level_per_eV_per_atom_of_its_element": {"La 5d": 0.68, "La 4f": 0.071, "Zn 3d": 0.011, "Si 3p": 0.16}}, "structure": {"cell": {"a": 4.088, "b": 4.508, "c": 11.492}, "sites": [["La", "1a", 0, 0, 0], ["La", "1b", 0, 0.5, 0.4945], ["La", "1c", 0.5, 0, 0.2822], ["La", "1d", 0.5, 0.5, 0.7835], ["Zn", "1a", 0, 0, 0.7007], ["Si", "1b", 0, 0.5, 0.2056], ["Si", "1c", 0.5, 0, 0.5717], ["Si", "1d", 0.5, 0.5, 0.0766]], "relaxed_in": "r²SCAN", "starting_structure": "a calculated one from the Alexandria database"}, "ground_state": {"method": "r²SCAN", "program": "our DFT code", "energy_above_hull_meV_per_atom": 34, "magnetic_order": "antiferromagnetic", "kind_of_order_is_decided_in_this_method": false}, "notes_on_the_results": {"notes": ["Within 1.5 eV of the Fermi level the density of states, per eV and atom and averaged over about 0.1 eV, is highest (1.09) at the upper end of that range. Within 1.5 eV of the Fermi level it is lowest (0.49) at −0.05 eV.", "The remaining notes are on the crystal's structure and ground state.", "The magnetic order is undecided, since the lowest states are too close to rank with confidence."]}, "run_times": {"this_property": ["Our DFT code, r²SCAN single point with density of states (16 atoms, 216 k-points, 720-point k-mesh for the density of states, spin-polarised): 2.7 min on 16 vCPUs (AMD EPYC)."]}}